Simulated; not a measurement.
{"formula": "Mg6SeS5", "space_group": "C2/m", "property": "point defect", "of": {"defect": "interstitial Se"}, "method": {"name": "HSE06 supercell at one k-point, with the atoms held where r²SCAN left them after a search in PBEsol, and corrected for its size", "program": "VASP 6.6.1, with our DFT code for the band gap and the permittivities, and pydefect 0.10.1 for the correction", "known_error": "This sort of defect wasn't checked systematically, but donors' levels deeper than 0.1 eV were 0.3 eV from measured ones on average, and anion vacancies' 0.5 eV."}, "notes": ["Only its likeliest places were calculated, so a lower one may have been missed. Only the nearest neighbours are listed, so longer bonds may be left out.", "The remaining notes are on the crystal's structure and ground state.", "The gap in r²SCAN is typically 20 to 30% too narrow, by our tests."], "caution": "Some of these results are doubtful; see the notes after them.", "values": {"host_band_gap_eV": 3.54, "stable_charges": [2, 0], "further_charges_may_be_stable": true, "transition_levels": [{"charges": "+2/0", "above_valence_band_eV": 0.5, "below_conduction_band_eV": 3.03}]}, "structure": {"cell": {"a": 6.43, "b": 11.138, "c": 6.428, "beta": 109.47}, "sites": [["Mg", "4i", 0.2568, 0, 0.7463], ["Mg", "8j", 0.245, 0.3293, 0.7475], ["Se", "2a", 0, 0, 0], ["S", "2d", 0, 0.5, 0.5], ["S", "4g", 0, 0.3336, 0], ["S", "4h", 0, 0.1667, 0.5]], "relaxed_in": "r²SCAN", "starting_structure": "a calculated one from the Alexandria database"}, "ground_state": {"method": "r²SCAN", "program": "our DFT code", "energy_above_hull_meV_per_atom": 9, "magnetic_order": "none"}, "notes_on_the_results": {"notes": ["Charges from +2 to −2 were calculated, in a supercell of 48 atoms whose images lie 9.8 Å apart. There, at one mean-value k-point, away from Γ, VASP relaxed 22 defect structures with PBEsol, and then, with r²SCAN, the best at each charge that the defect held. A relaxation stops, often at its first step in the second functional, once it is predicted to gain under 4 meV more in the first or 8 meV in the second, and that gain is counted. One that runs out of steps may have up to 50 meV left. The size correction (after Kumagai and Oba) uses a static permittivity of 15.3.", "VASP then ran HSE06 on five of the defect's structures and on the perfect cell, with the atoms held. Those are the states that were stable in r²SCAN or might become so, and the hybrid hasn't tested any other charge. The valence-band top is the perfect cell's highest level, moved by r²SCAN's step from its k-point to the true top, and the gap of 3.5 eV is HSE06's by our DFT code.", "As the Fermi level rises through the gap, the defect's charge goes from +2 to 0. (+2/0) lies 0.50 eV above the valence-band top and 3.03 eV below the conduction-band bottom. It takes more than one electron at once, but there the charge +1 lies 0.08 eV higher, so near that a negative U isn't shown. No negative state was found to be stable in the gap (though the crossing (0/−2) lies only 0.04 eV inside the conduction band).", "Counting from the valence-band top, the study from r²SCAN's energies, in the same gap, has (+2/0) at 0.63 eV.", "At a charge of 0, it has 1 S at 2.12 Å and 3 Mg at 2.49 Å, and one S atom has moved 1.1 Å away from it. At a charge of +2, it has 2 S at 2.24 to 2.52 Å, 2 Mg at 2.44 to 2.61 Å and 1 Se at 2.59 Å, and one Mg atom has moved 0.9 Å away from it.", "Not every starting structure settled in the search for a distortion that traps a hole at a charge of −2, so a lower state at a charge of −1 may have been missed.", "HSE06 often makes so wide a gap too narrow, by a few tenths of an eV or, in the widest, by over 2 eV, so levels may lie further from one edge or both than is given, and one just inside the true gap may be missed."]}, "run_times": {"this_property": ["Our DFT code, r²SCAN single point (12 atoms, 36 k-points): 8 s on 4 vCPUs (AMD EPYC).", "Our DFT code, HSE06 single point with band energies (12 atoms, 3×3×3 k-mesh, bands at 3 k-points): 40 s on 16 vCPUs (AMD EPYC).", "Our DFT code, r²SCAN single point with band energies (12 atoms, 100 k-points, bands at 4 k-points): 9 s on 4 vCPUs (AMD EPYC).", "Our DFT code, r²SCAN DFPT Γ-point phonons, permittivity and Born charges with their ground state (12 atoms, 36 k-points, further k-points of its own for the field's response): 37 s on 16 vCPUs (AMD EPYC).", "pydefect, finite-size charge corrections, 30 runs: 1 to 3 s each on 4 vCPUs, summing to 59 s.", "Its runs, timed or not, include those on the perfect crystal, and the semilocal search for the defect's structures."]}}